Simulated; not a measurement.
{"formula": "Ti2Rh6H", "space_group": "Fm-3m", "property": "relaxed structure and formation energy", "method": {"name": "r²SCAN", "program": "dft", "known_error": "On alloys and other crystals with few anions or none in our tests, it missed measured formation enthalpies by 0.05 eV per atom and volumes by 1.5% on average. Its competing phases and elements may have used any of our builds. Put on one zero, their energies agreed within 0.13 meV per atom in nine of ten, but about one magnetic run in fifty ended in another state."}, "notes": ["A learned potential took the relaxation's first steps, and DFT finished it. No distortion of lower symmetry was looked for, except any that an order of spins or orbitals brings, so the crystal may be unstable against one.", "The hull is built from a list of measured and predicted phases of these elements, in the same method. Most of those were relaxed by a learned potential and then loosely by DFT, which in a few left the potential's cell as it was.", "In our tests the cohesive energies of 22 transition metals missed by 0.4 eV per atom on average, and a compound carries its elements' errors in proportion.", "The states at the Fermi level are averaged over about 0.1 eV.", "The formation energy is relative to ω-Ti (lower in r²SCAN than its usual form), fcc Rh and H₂ molecules.", "Our list of phases has no other structure of this formula, so none was compared."], "values": {"formation_energy_eV_per_atom": -0.625, "energy_above_hull_meV_per_atom": 0, "cohesive_energy_eV_per_atom": 5.55, "band_gap_eV": 0.0, "states_at_fermi_level_per_eV_per_atom": 0.5, "unenhanced_sommerfeld_coefficient_mJ_per_K2_per_mol_of_atoms": 1.18, "density_g_per_cm3": 10.43, "volume_Å3_per_atom": 12.64, "magnetic_order": "none", "dimensions_of_bonding": 3, "is_polar": false, "nearest_neighbours_Å": {"Rh–H": 1.94, "Ti–Rh": 2.72}, "neighbours": {"Ti": "12 Rh at 2.72 Å [cuboctahedron]", "Rh": "1 H at 1.94 Å, 8 Rh (4 at 2.69 and 4 at 2.75 Å) and 4 Ti at 2.72 Å", "H": "6 Rh at 1.94 Å [HRh₆ octahedron]"}, "shortest_distances_of_other_pairs_Å": {"Ti–Ti": 3.85}, "lowest_mixture_of_other_formulas": [{"formula": "TiRh3H", "space_group": "Pm-3m", "share_of_atoms": 0.556, "formation_energy_eV_per_atom": -0.575, "structure_is_from": "OQMD"}, {"formula": "TiRh3", "space_group": "Pm-3m", "share_of_atoms": 0.444, "formation_energy_eV_per_atom": -0.671, "structure_is_from": "the Materials Project"}], "energy_above_that_mixture_meV_per_atom": -7}, "structure": {"cell": {"a": 7.691}, "sites": [["Ti", "8c", 0.25, 0.25, 0.25], ["Rh", "24e", 0.2525, 0, 0], ["H", "4a", 0, 0, 0]], "relaxed_in": "r²SCAN", "before_relaxation": {"source": "a calculated one, made by putting other elements into a structure from the Materials Project or the Crystallography Open Database and relaxing it with the learned potential PET-OMat", "space_group": "Fm-3m", "cell": {"a": 7.745}, "sites": [["Ti", "8c", 0.25, 0.25, 0.25], ["Rh", "24e", 0.2529, 0, 0], ["H", "4a", 0, 0, 0]]}}, "notes_on_the_results": {"notes": ["The relaxed crystal is itself among the listed phases, one from our own calculations.", "No lower state came from starting with parallel spins."]}, "run_times": {"relaxation_and_ground_state": ["r²SCAN single point, 5 runs (9 atoms): from 5 s (7×7×7 k-mesh, light settings) to 9 s (5×5×5 k-mesh, spin-polarised) on 4 vCPUs (Intel Xeon), summing to 35 s.", "r²SCAN relaxation (9 atoms, 7×7×7 k-mesh, 5 steps): 8 s on 4 vCPUs (Intel Xeon).", "r²SCAN single point with band energies (9 atoms, 7×7×7 k-mesh, bands at 72 k-points): 12 s on 4 vCPUs (Intel Xeon).", "Together these used 3.7 vCPU-minutes."]}}